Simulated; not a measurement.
{"formula": "PaP2S6", "space_group": "P4_2/m", "property": "band gap", "method": {"name": "HSE06, without phonons or spin–orbit coupling", "program": "dft", "known_error": "We have no test on such magnets, and in our tests on four magnetic dioxides of actinides HSE06 missed the measured gap by 0.3 eV on average."}, "notes": ["Spin–orbit coupling, which is left out, splits a partly filled f shell, and may change this gap markedly.", "The remaining notes are on the crystal's structure and ground state.", "Few compounds of Pa have been made, so a missing competing phase is likelier than usual.", "A partly filled 5f shell has several states in r²SCAN, and a calculation can end in one that is up to 0.1 eV per atom above the lowest, with another gap and another ranking of the magnetic orders.", "r²SCAN puts the filled 5f levels of protactinium too high and the empty ones too low, so the real gap may be much wider than r²SCAN's.", "r²SCAN+rVV10 can choose the wrong magnetic order, or give one to a crystal that really has none."], "caution": "The crystal's structure or ground state is in some doubt; see the notes after the results.", "values": {"band_gap_eV": 2.34, "gap_type": "direct", "valence_top_at": "Γ", "conduction_bottom_at": "Γ", "least_direct_gap_eV": 2.34, "band_gap_with_spin_orbit_eV": null}, "structure": {"cell": {"a": 6.866, "c": 9.795}, "sites": [["Pa", "2e", 0, 0, 0.25], ["P", "4j", 0.0623, 0.3489, 0], ["S", "4j", 0.1788, 0.8267, 0], ["S", "8k", 0.2193, 0.3225, 0.1723]], "relaxed_in": "r²SCAN+rVV10", "starting_structure": "a guess, made by putting other elements into another crystal's structure, and relaxing or resizing it with learned potentials"}, "ground_state": {"method": "r²SCAN+rVV10", "program": "dft", "energy_above_hull_meV_per_atom": 0, "band_gap_eV": 0.58, "band_gap_with_spin_orbit_eV": 0.43, "magnetic_order": "ferromagnetic", "kind_of_order_is_decided_in_this_method": false}, "notes_on_the_results": {"notes": ["Both edges belong to the majority spin.", "HSE06 with spin–orbit coupling isn't set up here for magnets. The change that the coupling makes in r²SCAN+rVV10 would leave a gap of 2.19 eV, but what it does to this partly filled shell there needn't hold in HSE06.", "The remaining notes are on the crystal's structure and ground state.", "The ground state's moments on protactinium are the spins alone, without the orbital moments that spin–orbit coupling brings. The real moments on protactinium, and their order, may be quite different, or they may vanish.", "The magnetic order is undecided, since the lowest states are too close to rank with confidence.", "The gap depends on the order: in r²SCAN+rVV10 and on the same k-points, another state, with opposed spins and no net moment, has a gap that is 0.06 eV wider."]}, "run_times": {"this_property": ["HSE06 single point with band energies (18 atoms, 3×3×3 k-mesh, bands at 6 k-points, spin-polarised): 7.8 min on 16 vCPUs (Intel Xeon).", "HSE06 single point with band energies (18 atoms, 3×3×3 k-mesh, bands at 6 k-points, spin-polarised): 22 min on 32 vCPUs (Intel Xeon).", "PBEsol+U single point, 8 runs (18 atoms, 8 k-points, spin-polarised): 30 s to 3.4 min each on 4 vCPUs (Intel Xeon), summing to 20 min.", "PBEsol+U search for the lowest filling of the orbitals (18 atoms, 8 k-points, spin-polarised, light settings): 6.2 min on 4 vCPUs (Intel Xeon).", "Together these used 16 vCPU-hours."]}}